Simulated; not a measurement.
{"material": "amorphous SiO₂/largely crystalline HfO₂ with an oxide layer of 75% Zr and 25% P", "family": "dipole layers between amorphous silica and largely crystalline hafnia", "design": {"dopant": "P", "codopant": "Zr", "share": 75}, "added_cations_1e14_per_cm2": {"P": 1.81, "Zr": 5.44}, "method": "Learned potentials made this structure. NEP89 quenched the two films, and PET-MAD relaxed them, and then, with every mass set to 25 u, melted the middle of the stack at 5000 K, held it at 3200 K for 4.5 ps, cooled it to 1400 K in 9 ps and then to 100 K, and relaxed it. r²SCAN at 500 eV (PAW, Γ point, dipole correction) then relaxed it for up to 12 steps, towards 0.12 eV/Å. Atoms tagged 0 stayed where the potentials put them, and those tagged 2 moved as one body. The undoped stacks' and crystalline oxides' values were calculated beforehand in the DFT code, with the same PAW files. A threshold shift is the vacuum step of a blank, which is the same stack with a layer of HfO₂, less this stack's. In trials with P alone, no chain of bonds joined the silica to the hafnia in 3 of 16 cells. The shift of such a cell is that of two separate faces with the oxide between them, and not of a bonded gate stack.", "check_against_measurements": "This method missed its check: for six elements, differences between mean shifts were 0.32 V off, where 0.25 was allowed and predicting no change gives 0.44. That supports a large change's direction, and not its size. The other quantities are unchecked. No measured shift was compared for P. No measured shift was compared for Zr.", "limits": "There is no silicon channel, gate metal or fixed charge, and the layer was put at the interface by hand. The potentials have no explicit long-range electrostatics. PET-MAD's energies favour large dipoles more than r²SCAN's do, so it probably exaggerates differences between layers. The slab's free faces can set its gap. The melt's height is fixed by an assumed volume for each oxide, which the added thickness mostly repeats.", "note": "This is one small glass. Its step scatters from glass to glass by 0.6 to 1.2 V, depending on the layer, so only the mean of many is a prediction. A state's shares are as the DFT code divides it among the atoms, and another division would give other shares.", "zero_of_the_shifts": "The blank only adds HfO₂ to HfO₂, which should shift nothing, yet its vacuum step lies 0.26 ± 0.05 V from that of the stack with no layer, for an unknown cause. So the zero of these shifts is unsure by about that much, and those from the blank were mostly more negative than the measured ones. This layer's mean shift is negative from the blank and positive from the stack with no layer, so the calculation doesn't show which way it moves a threshold.", "threshold_shift_of_all_cells_V": {"mean": -0.114, "standard_error": 0.075, "cells": 125, "mean_from_the_stack_with_no_layer": 0.138}, "r2SCAN": {"vacuum_step_hafnia_less_silica_eV": -0.795, "slab_gap_eV": 4.281, "highest_filled_state_shares": {"O": 0.93, "Si": 0.07, "Hf": 0.0, "Zr": 0.0, "P": 0.0}, "lowest_empty_state_shares": {"O": 0.4, "Si": 0.0, "Hf": 0.58, "Zr": 0.02, "P": 0.0}, "threshold_shift_V": -0.725, "largest_force_left_eV_per_angstrom": 0.105, "dopants": {"P": {"effective_coordination_number": 3.94, "oxygen_bond_angstrom": 1.533, "share_of_its_oxygens_on_Si": 0.12, "share_of_its_oxygens_on_Hf": 0.38}, "Zr": {"effective_coordination_number": 5.36, "oxygen_bond_angstrom": 2.079, "share_of_its_oxygens_on_Si": 0.26, "share_of_its_oxygens_on_Hf": 0.56}}, "Si_O_Si_bridges": 41, "oxygens_on_one_Si": 12, "O_O_bonds": 0}, "structure_from_the_learned_potentials": {"cell_angstrom": [10.5, 10.5, 30.0], "elements": "O Si O Si O O O Si O O Si Si O O Si Si O Si O Si O O O O O O Si O O Si Si O Si O O O O O O O O O Si O Si Si Si Si O O O O O O O O Si Si O O O O Si Si O O Si O O O O Si O O Hf O Hf O O O O O O O Hf Hf O Hf O O O O O O O O O O O Hf O Hf O O O Hf Hf O Hf O Hf O O O O Hf O O O O O Hf Hf Hf O Hf O Hf O O O O O Hf Hf O Hf Hf Hf O Hf O Hf O O O Zr O Zr O O O O O Zr Zr O O O Zr O O O Zr O O O P P", "tags": "1001101011100111000101100011100111001000000110010111100010001011001111101211211111111112221221112222222121112221222121212221111122212112222111221111111111111111111111111", "positions_angstrom": [[6.303, 0.766, 12.148], [8.084, 5.656, 6.826], [2.458, 1.23, 8.023], [0.822, 3.14, 13.216], [4.296, 6.282, 10.123], [4.621, 7.228, 5.732], [2.671, 3.078, 10.012], [8.967, 0.831, 7.411], [4.336, 6.988, 12.671], [5.948, 8.294, 10.876], [3.15, 3.298, 11.55], [7.81, 8.662, 7.028], [7.625, 8.585, 8.661], [8.62, 7.134, 10.904], [3.424, 6.387, 11.493], [6.253, 8.857, 9.512], [8.011, 5.58, 8.455], [2.859, 3.557, 5.994], [8.404, 7.239, 6.5], [8.477, 7.708, 12.456], [5.014, 1.647, 7.469], [5.646, 9.144, 13.507], [10.051, 2.739, 12.278], [6.356, 9.006, 6.396], [0.539, 3.223, 8.191], [4.599, 8.04, 8.195], [6.07, 2.212, 11.494], [9.099, 4.648, 10.728], [7.131, 7.005, 13.109], [5.016, 5.669, 6.146], [3.93, 6.607, 8.621], [8.105, 9.317, 12.357], [1.273, 7.36, 9.527], [3.072, 4.874, 11.861], [9.648, 1.973, 6.462], [4.716, 5.544, 7.723], [1.259, 0.886, 10.594], [10.43, 6.488, 9.179], [6.643, 5.344, 6.062], [5.637, 10.237, 8.985], [2.336, 6.854, 8.379], [2.965, 3.714, 7.605], [6.07, 1.26, 8.616], [7.365, 3.07, 11.866], [5.62, 7.524, 13.522], [10.417, 3.417, 6.672], [4.815, 8.59, 6.666], [2.331, 9.891, 16.526], [9.85, 0.458, 8.705], [1.611, 0.804, 16.935], [9.753, 9.791, 15.136], [2.175, 2.546, 12.582], [2.029, 7.163, 10.977], [3.967, 4.629, 5.399], [7.546, 1.38, 7.969], [0.984, 8.976, 9.27], [6.867, 10.074, 13.064], [3.644, 0.997, 6.88], [3.87, 9.921, 6.45], [9.304, 4.615, 6.442], [4.658, 2.835, 11.915], [1.226, 3.705, 5.69], [8.983, 5.985, 9.807], [8.804, 3.767, 12.06], [8.76, 9.914, 6.623], [3.258, 1.998, 5.634], [0.616, 10.494, 9.561], [3.163, 4.928, 18.917], [5.995, 2.19, 9.884], [8.654, 4.409, 13.546], [0.965, 4.741, 13.425], [2.073, 2.758, 8.557], [0.172, 6.289, 15.934], [3.155, 9.115, 22.78], [8.457, 3.709, 19.278], [8.317, 7.753, 20.685], [1.403, 8.001, 23.065], [1.147, 7.797, 20.939], [1.577, 10.432, 20.282], [10.233, 2.359, 18.875], [10.106, 10.096, 18.856], [6.696, 2.607, 19.013], [3.038, 2.431, 19.049], [1.461, 5.277, 20.725], [3.087, 1.207, 20.578], [3.322, 6.283, 20.461], [4.952, 7.708, 20.93], [10.154, 0.088, 24.168], [8.402, 4.186, 24.594], [4.901, 4.185, 24.601], [4.89, 2.479, 20.882], [8.405, 1.38, 24.543], [1.405, 9.44, 24.592], [7.468, 5.422, 18.584], [1.315, 8.671, 17.054], [10.169, 4.952, 18.993], [10.152, 9.116, 22.779], [8.402, 9.438, 24.594], [4.903, 6.628, 24.544], [3.154, 5.335, 24.17], [10.15, 1.338, 22.583], [3.155, 0.085, 24.171], [1.4, 6.63, 24.537], [8.485, 2.445, 20.906], [1.399, 1.381, 24.54], [10.152, 1.013, 20.423], [10.115, 6.324, 20.558], [8.38, 5.12, 20.841], [6.653, 0.086, 24.17], [3.156, 3.866, 22.779], [8.401, 2.75, 23.068], [8.374, 0.004, 20.555], [6.649, 3.867, 22.78], [3.155, 1.339, 22.588], [4.904, 9.437, 24.597], [1.473, 3.842, 19.254], [6.648, 6.589, 22.588], [5.264, 4.856, 17.12], [6.651, 9.117, 22.778], [1.33, 2.49, 20.956], [10.153, 6.588, 22.584], [8.402, 8.001, 23.068], [6.652, 5.335, 24.172], [1.18, 8.752, 19.102], [5.91, 7.452, 18.604], [6.624, 1.063, 20.41], [6.528, 10.04, 18.977], [4.719, 9.008, 19.06], [1.406, 4.188, 24.594], [3.154, 6.589, 22.586], [4.906, 1.38, 24.546], [4.659, 10.474, 20.464], [8.404, 6.627, 24.538], [1.726, 5.062, 15.199], [6.73, 6.396, 20.369], [10.154, 3.864, 22.779], [4.903, 7.999, 23.069], [1.405, 2.75, 23.066], [10.154, 5.336, 24.167], [10.112, 7.456, 18.816], [4.754, 3.559, 19.003], [5.448, 7.13, 15.108], [4.902, 2.749, 23.071], [6.652, 1.341, 22.586], [2.194, 9.596, 14.951], [6.011, 3.42, 15.166], [0.31, 2.244, 16.695], [8.077, 10.309, 16.938], [0.739, 8.116, 14.83], [7.436, 0.196, 14.497], [2.217, 6.836, 14.617], [7.801, 5.582, 15.842], [9.04, 3.781, 17.028], [8.973, 1.679, 15.602], [9.314, 6.003, 17.308], [8.011, 3.692, 15.243], [5.123, 5.137, 20.37], [3.628, 4.21, 15.276], [8.115, 7.679, 17.238], [6.354, 6.627, 16.761], [3.679, 9.759, 17.478], [4.552, 2.6, 17.064], [1.342, 3.907, 17.13], [8.354, 9.146, 18.748], [3.032, 7.783, 19.156], [9.851, 7.626, 13.323], [0.747, 2.759, 14.805], [4.809, 3.729, 16.096], [8.587, 0.146, 15.554]]}, "structure_after_r2SCAN": {"cell_angstrom": [10.5, 10.5, 30.0], "elements": "O Si O Si O O O Si O O Si Si O O Si Si O Si O Si O O O O O O Si O O Si Si O Si O O O O O O O O O Si O Si Si Si Si O O O O O O O O Si Si O O O O Si Si O O Si O O O O Si O O Hf O Hf O O O O O O O Hf Hf O Hf O O O O O O O O O O O Hf O Hf O O O Hf Hf O Hf O Hf O O O O Hf O O O O O Hf Hf Hf O Hf O Hf O O O O O Hf Hf O Hf Hf Hf O Hf O Hf O O O Zr O Zr O O O O O Zr Zr O O O Zr O O O Zr O O O P P", "tags": "1001101011100111000101100011100111001000000110010111100010001011001111101211211111111112221221112222222121112221222121212221111122212112222111221111111111111111111111111", "positions_angstrom": [[6.127, 0.788, 11.819], [8.084, 5.656, 6.826], [2.458, 1.23, 8.023], [0.503, 3.144, 13.168], [4.178, 6.158, 10.116], [4.621, 7.228, 5.732], [2.542, 3.068, 10.035], [8.967, 0.831, 7.411], [4.112, 6.965, 12.623], [5.822, 8.133, 10.742], [2.918, 3.272, 11.594], [7.81, 8.662, 7.028], [7.625, 8.585, 8.661], [8.488, 7.153, 10.848], [3.262, 6.32, 11.452], [6.207, 8.817, 9.456], [8.011, 5.58, 8.455], [2.859, 3.557, 5.994], [8.404, 7.239, 6.5], [8.2, 7.778, 12.352], [5.014, 1.647, 7.469], [5.299, 9.24, 13.192], [9.716, 2.718, 12.261], [6.356, 9.006, 6.396], [0.539, 3.223, 8.191], [4.599, 8.04, 8.195], [5.856, 2.296, 11.381], [8.956, 4.667, 10.725], [6.862, 7.108, 13.051], [5.016, 5.669, 6.146], [3.93, 6.607, 8.621], [7.833, 9.38, 12.205], [1.253, 7.368, 9.496], [2.859, 4.845, 11.889], [9.648, 1.973, 6.462], [4.716, 5.544, 7.723], [1.198, 0.827, 10.676], [10.43, 6.488, 9.179], [6.643, 5.344, 6.062], [5.637, 10.237, 8.985], [2.336, 6.854, 8.379], [2.965, 3.714, 7.605], [6.07, 1.26, 8.616], [7.061, 3.204, 11.906], [5.342, 7.641, 13.403], [10.417, 3.417, 6.672], [4.815, 8.59, 6.666], [1.698, 10.16, 16.453], [9.85, 0.458, 8.705], [0.883, 0.984, 16.948], [9.201, 9.984, 15.078], [1.889, 2.56, 12.595], [1.928, 7.152, 10.958], [3.967, 4.629, 5.399], [7.546, 1.38, 7.969], [0.984, 8.976, 9.27], [6.562, 10.142, 12.835], [3.644, 0.997, 6.88], [3.87, 9.921, 6.45], [9.304, 4.615, 6.442], [4.422, 2.77, 11.891], [1.226, 3.705, 5.69], [8.948, 6.002, 9.798], [8.55, 3.834, 12.056], [8.76, 9.914, 6.623], [3.258, 1.998, 5.634], [0.573, 10.472, 9.606], [2.38, 5.187, 18.752], [5.9, 2.327, 9.773], [8.374, 4.543, 13.509], [0.584, 4.764, 13.29], [2.073, 2.758, 8.557], [-0.433, 6.51, 15.79], [2.35, 9.366, 22.607], [7.69, 3.933, 19.095], [7.565, 7.99, 20.51], [0.598, 8.252, 22.892], [0.386, 8.035, 20.78], [0.787, 10.678, 20.131], [9.466, 2.56, 18.716], [9.3, 10.269, 18.73], [5.912, 2.888, 18.861], [2.26, 2.677, 18.875], [0.691, 5.516, 20.578], [2.298, 1.449, 20.408], [2.539, 6.541, 20.294], [4.179, 7.951, 20.768], [9.349, 0.339, 23.995], [7.598, 4.437, 24.421], [4.096, 4.436, 24.429], [4.084, 2.746, 20.711], [7.6, 1.631, 24.37], [0.601, 9.691, 24.419], [6.744, 5.663, 18.396], [0.708, 8.888, 16.922], [9.407, 5.148, 18.857], [9.348, 9.367, 22.606], [7.597, 9.689, 24.421], [4.098, 6.88, 24.372], [2.35, 5.586, 23.997], [9.346, 1.59, 22.411], [2.35, 0.336, 23.998], [0.595, 6.881, 24.364], [7.696, 2.684, 20.731], [0.594, 1.632, 24.368], [9.359, 1.225, 20.26], [9.349, 6.553, 20.392], [7.601, 5.346, 20.673], [5.849, 0.337, 23.998], [2.351, 4.117, 22.606], [7.597, 3.001, 22.895], [7.568, 0.246, 20.396], [5.844, 4.118, 22.608], [2.35, 1.59, 22.415], [4.099, 9.688, 24.425], [0.708, 4.084, 19.118], [5.843, 6.84, 22.416], [4.551, 5.079, 16.96], [5.846, 9.368, 22.605], [0.549, 2.73, 20.79], [9.348, 6.839, 22.411], [7.597, 8.252, 22.895], [5.847, 5.586, 23.999], [0.414, 8.991, 18.947], [5.326, 7.802, 18.493], [5.847, 1.342, 20.249], [5.749, 10.381, 18.78], [4.001, 9.261, 18.972], [0.601, 4.439, 24.421], [2.35, 6.84, 22.414], [4.102, 1.631, 24.374], [3.892, 10.728, 20.351], [7.6, 6.878, 24.365], [1.125, 5.248, 15.102], [5.988, 6.624, 20.218], [9.35, 4.115, 22.606], [4.098, 8.25, 22.896], [0.6, 3.001, 22.894], [9.349, 5.587, 23.994], [9.445, 7.624, 18.638], [3.968, 3.804, 18.836], [5.041, 7.412, 14.984], [4.098, 3.0, 22.898], [5.847, 1.592, 22.414], [1.647, 9.881, 14.875], [5.375, 3.607, 15.045], [-0.365, 2.44, 16.569], [7.376, 10.522, 16.749], [0.282, 8.335, 14.764], [6.952, 0.343, 14.271], [1.727, 7.011, 14.601], [7.153, 5.786, 15.685], [8.358, 3.98, 16.859], [8.361, 1.874, 15.451], [8.689, 6.215, 17.128], [7.377, 3.914, 15.08], [4.359, 5.412, 20.157], [2.997, 4.383, 15.103], [7.486, 7.889, 17.07], [5.735, 6.828, 16.694], [3.029, 10.052, 17.399], [3.858, 2.808, 16.918], [0.606, 4.154, 16.987], [7.514, 9.378, 18.582], [2.295, 8.048, 19.01], [9.548, 7.754, 13.235], [0.326, 2.775, 14.735], [4.162, 3.922, 15.947], [8.009, 0.331, 15.412]]}, "run_times": ["melt and quench of 2 cells with the learned potential PET-MAD, 64 runs (169 atoms): 2,249 to 5,240 s each on 4 vCPUs (AMD EPYC, Intel Xeon).", "r²SCAN relaxation, 126 runs (169 atoms): 118 to 813 s each on 16 vCPUs (AMD EPYC, Intel Xeon).", "HSE06 single point, 3 runs (169 atoms): 500 to 731 s each on 16 vCPUs (AMD EPYC)."]}